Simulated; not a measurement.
{"formula": "Gd10S19", "space_group": "P4_2/n", "property": "refractive index and optical absorption", "method": {"name": "r²SCAN by independent particles, moved to HSE06's gap, without excitons, local fields, phonons or spin–orbit coupling", "program": "dft", "known_error": "We have no test on magnets, and in our tests on 54 other crystals with direct gaps over 1.2 eV, it missed the refractive index measured below the gap by 3% on average."}, "notes": ["The onsets share the error of HSE06's gap. In our tests on 150 semiconductors to which it gave 1 to 4 eV, HSE06 missed the measured gap by 0.3 eV on average, and was up to about 1 eV too narrow in ionic ones.", "The remaining notes are on the crystal's structure and ground state.", "r²SCAN can choose the wrong magnetic order, or give one to a crystal that really has none."], "caution": "Some of these results are doubtful; see the notes after them.", "values": {"refractive_index_at_long_wavelengths": 2.86, "electronic_permittivity": 8.15, "refractive_index_at_589_nm": 3.25, "refractive_index_at_589_nm_by_polarisation": {"across c": 3.4, "along c": 2.92}, "birefringence_at_long_wavelengths": 0.251, "birefringence_at_589_nm": 0.479, "abbe_number": null, "onset_of_direct_absorption_at_1_per_μm_eV": 2.18, "onset_above_band_gap_eV": 0.94, "onset_of_direct_absorption_at_10_per_μm_eV": 2.4, "direct_absorption_at_589_nm_per_μm": 0.36, "efficiency_of_an_ideal_solar_cell_0.5_μm_thick_by_direct_absorption_percent": 11.0}, "structure": {"origin_choice": 2, "cell": {"a": 8.756, "c": 15.886}, "sites": [["Gd", "4e", 0.75, 0.25, 0.1148], ["Gd", "8g", 0.0411, 0.1517, 0.3781], ["Gd", "8g", 0.0548, 0.1456, 0.8969], ["S", "2a", 0.25, 0.25, 0.25], ["S", "4e", 0.75, 0.25, 0.4349], ["S", "8g", 0.0293, 0.6953, 0.2505], ["S", "8g", 0.0484, 0.1516, 0.0729], ["S", "8g", 0.0538, 0.1487, 0.5619], ["S", "8g", 0.0744, 0.6138, 0.7499]], "relaxed_in": "r²SCAN", "starting_structure": "a calculated one from the Materials Project"}, "ground_state": {"method": "r²SCAN", "program": "dft", "energy_above_hull_meV_per_atom": 0, "magnetic_order": "antiferromagnetic", "kind_of_order_is_decided_in_this_method": false}, "notes_on_the_results": {"notes": ["Every transition is moved up by 0.41 eV, which makes the least direct gap 1.24 eV, as in HSE06. That is also its band gap.", "The transition across r²SCAN's least direct gap, at Γ, is forbidden or nearly so: its Kane energy 2|p|²/m is under 0.01 eV. The first transition at that point whose mean Kane energy is 1 eV or more lies 1.52 eV higher.", "Direct absorption that is under 1 per μm, but can still matter in a thick piece, begins at the least direct gap of 1.24 eV.", "Some polarisation reaches 1 per μm at 2.17 eV, and at 2.34 eV all of them do, a spread of 0.17 eV. By axis, it is first reached at 2.17 eV across c and 2.34 eV along c.", "Up to 8 eV, the mean ε₂, smoothed by 0.1 eV, has a peak of 10 at 5.7 eV.", "Light of 589 nm lies above the direct gap, so the index there is the real part of a complex one, which we haven't tested and which can change fast with the wavelength. The mean index rises by 0.2815 from 656 to 486 nm, for an Abbe number of 8.0, which doesn't count, since the crystal absorbs at or near those wavelengths.", "Sunlight (AM1.5G) offers 37.9 mA/cm² above the band gap of 1.24 eV, of which a film 500 nm thick on a mirror, with no reflection at its front, absorbs 13.0. With only the radiative loss of a perfect absorber with that gap, a film's efficiency would be 11.0%.", "In a magnet one shift for all transitions is crude, and those within an ion's own shell, which colour many such crystals, are missing. Local fields, which are strong in a molecule or a molecular ion, would lower the index most along its bonds, and can halve the birefringence. r²SCAN misplaces the f levels of Gd, so the transitions from or to them are unreliable.", "The remaining notes are on the crystal's structure and ground state.", "The magnetic order is undecided, since the lowest states are too close to rank with confidence.", "The gap depends on the order: in r²SCAN and on the same k-points, another state, with a net moment of 14.0 μB per formula unit, has a gap that is 0.07 eV narrower.", "At its size, the gap in r²SCAN is typically 20 to 40% too narrow, by our tests, and can be under half the real one."]}, "run_times": {"this_property": ["HSE06 single point (58 atoms, 4 k-points, spin-polarised): 43 s on 32 vCPUs (AMD EPYC).", "PBEsol+U single point, 2 runs (58 atoms, 4 k-points, spin-polarised): 37 to 59 s each on 4 vCPUs.", "PBEsol+U search for the lowest filling of the orbitals (58 atoms, 4 k-points, spin-polarised, light settings): 83 s on 4 vCPUs (Intel Xeon 6975P-C).", "HSE06 single point (58 atoms, 4 k-points, spin-polarised): 17 min on 32 vCPUs (AMD EPYC).", "r²SCAN single point with independent-particle optics (58 atoms, 36 k-points, 18-point k-mesh for the optics, 764 bands, k·p interpolation between the k-points, spin-polarised): 5.0 min on 16 vCPUs (AMD EPYC).", "r²SCAN single point with independent-particle optics (58 atoms, 36 k-points, 1 k-point for the optics, 321 empty bands, spin-polarised): 14 min on 16 vCPUs (Intel Xeon).", "Together these used 15 vCPU-hours."]}}